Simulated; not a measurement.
{"material": "amorphous SiO₂/largely crystalline HfO₂ with an oxide layer of 50% Ra and 50% Zr, at 10.9×10¹⁴ cations/cm²", "family": "thinner and thicker dipole layers between amorphous silica and largely crystalline hafnia", "design": {"dopant": "Ra", "codopant": "Zr", "share": 50, "cations": 12}, "added_cations_1e14_per_cm2": {"Ra": 5.44, "Zr": 5.44}, "method": "Learned potentials made this structure. NEP89 quenched the two films, and PET-MAD relaxed them, and then, with every mass set to 25 u, melted the middle of the stack at 5000 K, held it at 3200 K for 4.5 ps, cooled it to 1400 K in 9 ps and then to 100 K, and relaxed it. r²SCAN at 500 eV (PAW, Γ point, dipole correction) then relaxed it for up to 12 steps, towards 0.12 eV/Å. Atoms tagged 0 stayed where the potentials put them, and those tagged 2 moved as one body. The undoped stacks' and crystalline oxides' values were calculated beforehand in the DFT code, with the same PAW files. A threshold shift is the vacuum step of a blank, which is the same stack with a layer of HfO₂, less this stack's. The blank's layer has as many cations as this one. What HSE06 adds to the blank is taken from a blank with eight. No cell was tested for whether bonds still join the silica to the hafnia.", "check_against_measurements": "At this dose the method failed its check. With La, Al and Y, mean shifts from the blank were 0.37 V off, where predicting no shift gives 0.29, though the three came out in the measured order. From the stack with no layer, which wasn't the check's zero, they were 0.20 V off. The measured values were interpolated or scaled from other doses, and the other elements and quantities are unchecked at this one. No measured shift was compared for Ra. No measured shift was compared for Zr.", "limits": "There is no silicon channel, gate metal or fixed charge, and the layer was put at the interface by hand. The potentials have no explicit long-range electrostatics. PET-MAD's energies favour large dipoles more than r²SCAN's do, so it probably exaggerates differences between layers. The slab's free faces can set its gap. The melt's height is fixed by an assumed volume for each oxide, which the added thickness mostly repeats.", "note": "This is one small glass. Its step scatters from glass to glass by 0.6 to 1.2 V, depending on the layer, so only the mean of many is a prediction. A state's shares are as the DFT code divides it among the atoms, and another division would give other shares.", "zero_of_the_shifts": "The blank only adds HfO₂ to HfO₂, which should shift nothing, yet its vacuum step lies 0.41 ± 0.05 V from that of the stack with no layer, for an unknown cause. So the zero of these shifts is unsure by about that much, and those from the blank were mostly more negative than the measured ones.", "threshold_shift_of_all_cells_V": {"mean": -0.946, "standard_error": 0.072, "cells": 127, "mean_from_the_stack_with_no_layer": -0.534}, "r2SCAN": {"vacuum_step_hafnia_less_silica_eV": -0.854, "slab_gap_eV": 4.041, "highest_filled_state_shares": {"Si": 0.04, "O": 0.93, "Hf": 0.0, "Ra": 0.02, "Zr": 0.01}, "lowest_empty_state_shares": {"Si": 0.03, "O": 0.4, "Hf": 0.06, "Ra": 0.03, "Zr": 0.48}, "threshold_shift_V": -1.117, "largest_force_left_eV_per_angstrom": 0.077, "dopants": {"Ra": {"effective_coordination_number": 6.19, "oxygen_bond_angstrom": 2.797, "share_of_its_oxygens_on_Si": 0.06, "share_of_its_oxygens_on_Hf": 0.68}, "Zr": {"effective_coordination_number": 4.39, "oxygen_bond_angstrom": 2.024, "share_of_its_oxygens_on_Si": 0.38, "share_of_its_oxygens_on_Hf": 0.24}}, "Si_O_Si_bridges": 44, "oxygens_on_one_Si": 8, "O_O_bonds": 0}, "structure_from_the_learned_potentials": {"cell_angstrom": [10.5, 10.5, 31.0], "elements": "Si O Si O O Si Si O Si O O O O Si O Si O O O O Si O Si O O Si Si Si O O O O Si O O Si O O O Si O O O Si O Si O O O O O O O Si Si O O O O O O O Si Si Si O Si O O Si O O O Hf O O O Hf Hf O Hf O O O O O O O O O O Hf O O O Hf O O O Hf O O O O O Hf O O O Hf O Hf O Hf Hf O Hf O O O O O Hf Hf O Hf Hf O O O Hf O Hf Hf O O Hf O O O Hf O Hf Hf Ra O O Ra O O O Zr Zr Zr O O Zr O Ra Ra Zr O O O O O O Ra O Zr O Ra O O", "tags": "000011000110111111111010000111101010110101001101010011001110000000001100122111212212122122211111112122112221221221221211122211112212211221222111111111111111111111111111111111", "positions_angstrom": [[4.75, 7.036, 8.562], [2.42, 5.132, 5.816], [0.911, 1.338, 6.081], [9.968, 1.146, 5.312], [4.276, 7.987, 12.779], [7.353, 5.671, 9.218], [4.015, 5.354, 6.194], [6.361, 6.863, 8.772], [9.177, 10.267, 5.745], [10.285, 7.652, 9.845], [5.817, 9.444, 11.106], [8.077, 5.046, 7.915], [3.311, 5.377, 14.822], [3.531, 0.909, 10.505], [6.472, 4.658, 10.198], [0.923, 0.024, 10.18], [3.333, 10.142, 11.522], [8.994, 7.932, 12.332], [4.46, 0.757, 9.217], [1.556, 9.256, 9.348], [1.835, 4.81, 9.25], [4.184, 5.686, 7.803], [2.112, 9.913, 12.63], [8.884, 2.545, 8.027], [4.571, 6.675, 5.406], [6.017, 2.934, 6.169], [1.333, 4.062, 6.41], [5.003, 8.072, 11.363], [0.735, 10.199, 11.779], [6.153, 6.896, 11.698], [2.009, 1.244, 10.069], [9.097, 10.41, 7.385], [0.681, 4.307, 12.017], [2.568, 8.235, 5.425], [4.122, 2.212, 11.322], [8.727, 3.839, 7.054], [8.106, 8.993, 10.098], [6.988, 0.932, 9.704], [7.56, 3.459, 5.964], [8.933, 7.742, 10.697], [10.188, 4.301, 6.416], [2.388, 0.509, 13.786], [1.618, 2.688, 5.575], [0.97, 7.788, 8.778], [1.786, 6.396, 8.886], [7.236, 10.197, 10.753], [4.386, 8.223, 7.502], [7.924, 0.31, 12.063], [6.209, 0.022, 7.421], [9.968, 0.611, 9.757], [0.701, 8.116, 7.243], [10.209, 9.089, 5.224], [0.727, 4.4, 10.361], [3.599, 3.734, 11.274], [6.171, 10.5, 5.791], [0.667, 1.459, 7.681], [8.354, 6.273, 10.32], [4.728, 4.554, 12.138], [4.222, 7.486, 10.046], [5.818, 1.536, 5.329], [7.659, 10.104, 5.215], [1.819, 3.884, 7.931], [4.148, 8.184, 5.879], [5.887, 1.155, 8.53], [1.2, 8.951, 5.939], [4.926, 4.071, 5.776], [9.696, 1.158, 8.271], [5.078, 9.391, 5.29], [0.638, 5.796, 12.632], [6.182, 5.235, 11.69], [1.77, 10.483, 5.951], [5.759, 2.565, 7.74], [4.553, 0.865, 21.428], [4.405, 2.393, 25.361], [0.405, 9.397, 23.773], [6.859, 4.172, 22.161], [1.633, 2.73, 19.961], [5.46, 9.572, 21.682], [7.071, 7.643, 24.258], [9.281, 6.496, 20.662], [4.407, 5.892, 25.36], [3.262, 0.644, 25.783], [6.482, 6.047, 19.914], [5.704, 7.642, 25.73], [6.855, 3.033, 17.285], [0.407, 5.895, 23.772], [5.655, 9.396, 23.774], [1.377, 5.7, 19.881], [0.452, 4.143, 25.727], [8.181, 2.393, 23.969], [8.183, 5.894, 23.967], [2.933, 4.274, 20.212], [6.512, 7.633, 22.034], [3.79, 3.788, 18.363], [10.147, 9.136, 14.66], [5.582, 5.695, 21.627], [8.966, 9.146, 20.977], [1.183, 9.148, 19.834], [8.511, 4.144, 25.78], [0.26, 5.698, 21.645], [5.652, 2.395, 23.774], [3.263, 7.644, 25.782], [8.06, 7.724, 18.251], [2.955, 7.44, 18.187], [0.402, 2.392, 23.77], [9.656, 2.392, 25.357], [3.26, 4.144, 25.785], [1.782, 4.192, 22.118], [5.702, 4.142, 25.73], [9.659, 9.393, 25.361], [1.57, 0.606, 22.125], [9.656, 5.892, 25.358], [0.455, 0.645, 25.729], [8.091, 0.412, 20.159], [1.82, 4.144, 24.257], [2.933, 9.394, 23.97], [2.775, 0.502, 15.741], [5.655, 5.893, 23.773], [1.274, 7.642, 22.009], [9.834, 1.006, 20.956], [9.76, 3.951, 21.427], [8.513, 0.646, 25.785], [4.407, 9.394, 25.359], [7.07, 0.644, 24.259], [7.217, 9.063, 14.396], [0.33, 9.537, 21.605], [7.762, 7.645, 20.175], [7.027, 0.55, 22.139], [2.93, 2.394, 23.972], [2.934, 5.893, 23.97], [5.912, 2.339, 21.671], [5.703, 0.645, 25.732], [1.819, 0.643, 24.255], [2.55, 7.548, 20.06], [5.372, 3.239, 14.958], [8.182, 9.394, 23.976], [1.822, 7.644, 24.256], [7.018, 2.105, 20.027], [8.513, 7.641, 25.784], [0.454, 7.645, 25.728], [7.069, 4.144, 24.256], [8.875, 0.417, 18.281], [9.825, 1.374, 16.867], [0.541, 2.451, 21.639], [1.706, 4.889, 16.964], [8.876, 1.106, 15.164], [3.93, 8.824, 20.715], [10.439, 8.364, 17.398], [3.412, 9.084, 15.666], [1.878, 8.416, 13.211], [10.003, 3.272, 17.013], [7.085, 7.128, 13.884], [3.359, 7.468, 14.501], [0.064, 7.307, 13.838], [6.561, 9.491, 19.952], [1.342, 6.967, 15.352], [5.038, 2.819, 16.957], [3.738, 6.1, 20.921], [2.996, 0.591, 19.4], [5.593, 8.363, 17.334], [3.667, 3.651, 14.151], [4.564, 3.749, 21.184], [1.127, 0.464, 16.849], [2.338, 3.781, 12.33], [2.803, 2.637, 15.606], [7.122, 5.102, 12.955], [3.285, 4.454, 9.916], [8.439, 3.698, 14.566], [8.803, 6.528, 14.736], [8.7, 10.143, 13.786], [5.478, 6.991, 15.024], [8.316, 4.226, 19.095], [4.372, 0.89, 16.986], [10.197, 3.312, 12.706]]}, "structure_after_r2SCAN": {"cell_angstrom": [10.5, 10.5, 31.0], "elements": "Si O Si O O Si Si O Si O O O O Si O Si O O O O Si O Si O O Si Si Si O O O O Si O O Si O O O Si O O O Si O Si O O O O O O O Si Si O O O O O O O Si Si Si O Si O O Si O O O Hf O O O Hf Hf O Hf O O O O O O O O O O Hf O O O Hf O O O Hf O O O O O Hf O O O Hf O Hf O Hf Hf O Hf O O O O O Hf Hf O Hf Hf O O O Hf O Hf Hf O O Hf O O O Hf O Hf Hf Ra O O Ra O O O Zr Zr Zr O O Zr O Ra Ra Zr O O O O O O Ra O Zr O Ra O O", "tags": "000011000110111111111010000111101010110101001101010011001110000000001100122111212212122122211111112122112221221221221211122211112212211221222111111111111111111111111111111111", "positions_angstrom": [[4.75, 7.036, 8.562], [2.42, 5.132, 5.816], [0.911, 1.338, 6.081], [9.968, 1.146, 5.312], [4.386, 7.995, 12.784], [7.362, 5.673, 9.213], [4.015, 5.354, 6.194], [6.361, 6.863, 8.772], [9.177, 10.267, 5.745], [10.325, 7.636, 9.867], [5.851, 9.382, 11.023], [8.077, 5.046, 7.915], [3.486, 5.195, 14.8], [3.539, 0.861, 10.466], [6.52, 4.614, 10.154], [0.933, 0.007, 10.196], [3.364, 10.056, 11.426], [9.047, 7.899, 12.319], [4.444, 0.736, 9.154], [1.554, 9.261, 9.315], [1.856, 4.797, 9.265], [4.184, 5.686, 7.803], [2.206, 9.769, 12.598], [8.884, 2.545, 8.027], [4.571, 6.675, 5.406], [6.017, 2.934, 6.169], [1.333, 4.062, 6.41], [5.054, 8.018, 11.35], [0.798, 10.121, 11.786], [6.184, 6.818, 11.657], [2.014, 1.227, 10.073], [9.097, 10.41, 7.385], [0.766, 4.212, 12.032], [2.568, 8.235, 5.425], [4.168, 2.158, 11.258], [8.727, 3.839, 7.054], [8.155, 8.979, 10.067], [6.987, 0.92, 9.701], [7.56, 3.459, 5.964], [8.965, 7.731, 10.698], [10.188, 4.301, 6.416], [2.586, 0.323, 13.758], [1.618, 2.688, 5.575], [0.97, 7.788, 8.778], [1.778, 6.382, 8.871], [7.263, 10.164, 10.736], [4.386, 8.223, 7.502], [7.932, 0.23, 12.065], [6.209, 0.022, 7.421], [9.984, 0.605, 9.755], [0.701, 8.116, 7.243], [10.209, 9.089, 5.224], [0.777, 4.328, 10.366], [3.655, 3.69, 11.248], [6.171, 10.5, 5.791], [0.667, 1.459, 7.681], [8.382, 6.275, 10.286], [4.824, 4.467, 12.102], [4.217, 7.446, 10.049], [5.818, 1.536, 5.329], [7.659, 10.104, 5.215], [1.819, 3.884, 7.931], [4.148, 8.184, 5.879], [5.887, 1.155, 8.53], [1.2, 8.951, 5.939], [4.926, 4.071, 5.776], [9.696, 1.158, 8.271], [5.078, 9.391, 5.29], [0.721, 5.718, 12.589], [6.271, 5.16, 11.669], [1.77, 10.483, 5.951], [5.759, 2.565, 7.74], [5.157, 0.306, 21.42], [4.995, 1.835, 25.342], [0.994, 8.839, 23.754], [7.436, 3.625, 22.145], [2.259, 2.166, 19.976], [6.061, 9.02, 21.639], [7.661, 7.085, 24.24], [9.825, 5.937, 20.655], [4.997, 5.334, 25.341], [3.852, 0.086, 25.764], [7.009, 5.555, 19.887], [6.294, 7.084, 25.712], [7.182, 2.79, 17.204], [0.997, 5.337, 23.754], [6.245, 8.838, 23.756], [1.946, 5.177, 19.881], [1.042, 3.585, 25.709], [8.771, 1.835, 23.951], [8.773, 5.335, 23.949], [3.495, 3.761, 20.195], [7.109, 7.089, 22.034], [4.203, 3.48, 18.295], [10.292, 9.019, 14.655], [6.163, 5.157, 21.595], [9.578, 8.604, 20.875], [1.793, 8.636, 19.85], [9.101, 3.585, 25.762], [0.813, 5.149, 21.616], [6.242, 1.836, 23.755], [3.853, 7.086, 25.763], [8.62, 7.215, 18.198], [3.425, 6.938, 18.157], [0.992, 1.834, 23.751], [10.246, 1.834, 25.338], [3.85, 3.586, 25.767], [2.372, 3.643, 22.122], [6.292, 3.584, 25.711], [10.249, 8.834, 25.342], [2.169, 0.052, 22.119], [10.246, 5.334, 25.339], [1.045, 0.086, 25.711], [8.687, -0.107, 20.126], [2.41, 3.585, 24.238], [3.523, 8.836, 23.952], [3.121, 0.281, 15.684], [6.245, 5.335, 23.754], [1.867, 7.098, 22.004], [10.418, 0.445, 20.986], [10.372, 3.389, 21.392], [9.103, 0.087, 25.766], [4.997, 8.836, 25.341], [7.66, 0.085, 24.24], [7.366, 8.938, 14.412], [0.909, 9.004, 21.588], [8.334, 7.116, 20.097], [7.63, 0.003, 22.124], [3.52, 1.836, 23.953], [3.524, 5.334, 23.952], [6.491, 1.795, 21.64], [6.293, 0.087, 25.713], [2.409, 0.085, 24.237], [3.125, 7.022, 20.052], [5.644, 3.136, 14.873], [8.772, 8.836, 23.958], [2.411, 7.085, 24.238], [7.588, 1.555, 20.01], [9.102, 7.082, 25.766], [1.044, 7.087, 25.71], [7.659, 3.585, 24.238], [9.395, 0.054, 18.233], [10.17, 1.033, 16.715], [1.149, 1.896, 21.616], [1.998, 4.613, 17.032], [9.055, 0.96, 15.082], [4.574, 8.273, 20.599], [10.971, 8.14, 17.458], [3.63, 8.832, 15.695], [1.979, 8.271, 13.157], [10.367, 2.894, 16.982], [7.222, 7.017, 13.822], [3.496, 7.29, 14.481], [0.176, 7.167, 13.881], [7.159, 8.973, 19.913], [1.513, 6.781, 15.3], [5.371, 2.562, 16.848], [4.304, 5.568, 20.949], [3.583, 0.059, 19.37], [5.976, 8.014, 17.331], [3.896, 3.499, 14.115], [5.184, 3.204, 21.064], [1.511, 0.211, 16.785], [2.431, 3.72, 12.327], [3.139, 2.419, 15.573], [7.27, 5.008, 12.872], [3.322, 4.45, 9.908], [8.514, 3.557, 14.658], [8.91, 6.414, 14.689], [8.838, 10.003, 13.741], [5.627, 6.798, 14.935], [8.798, 3.711, 19.118], [4.762, 0.618, 16.871], [10.327, 3.186, 12.73]]}, "run_times": ["melt and quench of 2 cells with the learned potential PET-MAD, 64 runs (174 atoms): 2,303 to 6,166 s each on 4 vCPUs (AMD EPYC, Intel Xeon).", "r²SCAN relaxation, 127 runs (174 atoms): 258 to 2,136 s each on 16 vCPUs (AMD EPYC, Intel Xeon).", "HSE06 single point, 4 runs (174 atoms): 678 to 1,135 s each on 16 vCPUs (AMD EPYC)."]}